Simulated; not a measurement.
{"formula": "Ca2Ni4ZnP3", "space_group": "P-4m2", "property": "surface energy and work function", "of": {"face": "(1 1 2)", "termination": "NiP, with Ca2Ni2ZnP at 0.57 Å beneath it as cut"}, "method": {"name": "r²SCAN on a slab", "program": "dft", "known_error": "In our r²SCAN tests, work functions were 0.2 eV too low on average and up to 0.7 (37 faces of 16 crystals), and five elements' mean surface energies within 21% of measurement; compounds' are untested."}, "notes": ["The slab has no spin, so any moment that Ni would take up at the face is left out.", "The surface stress is rough: in our test on one face of a metal, it went from 0.8 to 1.9 N/m with the mesh and the thickness.", "The cut breaks 9.9 Ca–P (2.99 to 3.08 Å), 9.9 Ni–P (2.31 to 2.33 Å), 3.3 Ni–Ni (2.78 Å), 3.3 Ni–Zn (2.33 Å) and 3.3 Zn–P (2.78 Å) bonds per nm², for the two new faces together.", "The slab is bare and stoichiometric. A learned potential (PET-OMat) chose its cut and starting positions, from which r²SCAN relaxed it. A reconstruction may have been missed, and no other thickness was tried."], "structure": {"cell": {"a": 3.933, "c": 9.36}, "sites": [["Ca", "2g", 0, 0.5, 0.2461], ["Ni", "1a", 0, 0, 0], ["Ni", "1b", 0.5, 0.5, 0], ["Ni", "2g", 0, 0.5, 0.6329], ["Zn", "1c", 0.5, 0.5, 0.5], ["P", "1d", 0, 0, 0.5], ["P", "2g", 0, 0.5, 0.8709]], "relaxed_in": "r²SCAN", "starting_structure": "a calculated one from the Alexandria database", "slab": {"atoms": 50, "thickness_A": 12.0, "surface_cell": {"a": 5.56, "b": 10.89, "gamma": 90.0}}}, "values": {"surface_energy_J_per_m2": 1.05, "work_function_eV": 3.82, "tensile_surface_stress_averaged_over_directions_N_per_m": 1.3, "outer_atoms_move_out_from_slab_middle_A": {"Ni": -0.28, "P": -0.21}}, "ground_state": {"method": "r²SCAN", "program": "dft", "energy_above_hull_meV_per_atom": 44, "magnetic_order": "none"}, "run_times": {"this_property": ["The learned potential PET-OMat, first guess at the structure, which DFT may not use (10 atoms): 12 s on 4 vCPUs (AMD EPYC).", "The learned potential PET-OMat, screening and relaxations of candidate slabs, 3 runs (at most 112 atoms): from 31 s (1 face) to 4.3 min (13 faces) on 16 vCPUs (AMD EPYC), summing to 5.5 min.", "r²SCAN relaxation in a fixed cell, 4 runs (cell with vacuum): from 32 s (20 atoms, 100 k-points, 4 steps) to 2.0 min (50 atoms, 28 k-points, 5 steps) on 16 vCPUs, summing to 4.5 min.", "r²SCAN single point, 8 runs: from 19 s (10 atoms, 1,428 k-points) to 69 s (50 atoms, 50 k-points, cell with vacuum) on 16 vCPUs, summing to 6.2 min.", "Together these used 4.3 vCPU-hours.", "These runs were for 4 cuts of its faces together."]}}